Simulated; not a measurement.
{"property": "capture of carriers at a defect's level", "host": "bixbyite Y₂O₃", "formula": "Y2O3", "space_group": "Ia-3", "defect": "Cu on a site of Y", "symbol": "Cu_Y", "level": "(-1/-2)", "lies_on": "site 2 of Y's 2 kinds (6 O at a mean 2.28 Å in the crystal)", "series": ["Capture at the levels of Cu_Y in bixbyite Y₂O₃", "Capture at the (-1/-2) level of Cu_Y in bixbyite Y₂O₃, alone and with a neighbouring defect", "Capture at the (-1/-2) level of defects on a site of Y in bixbyite Y₂O₃", "Capture at the (-1/-2) level of Cu on a cation's site, in several hosts"], "method": "Every value is calculated by DFT, and not measured, in our plane-wave PAW DFT code. Each is under its method's name: the screened hybrid HSE06; DD-r²SCAN, which is r²SCAN with a share of 1/ε∞ = 0.267 of unscreened exact exchange; the middle-range hybrid HISS; or plain r²SCAN, whose gap is too narrow. The cell has 160 sites, on r²SCAN's lattice, with one mean-value k-point and smooth cutoffs centred on 510 eV (HSE06 and HISS) and 540 eV (DD-r²SCAN and r²SCAN). Each charge's start came from a search of many sites, shapes and spins in r²SCAN and HSE06. HSE06 relaxed those starts. To find two states that a downhill path joins, one charge's structure is then given the other charge and relaxed. Each method relaxed both states at those spins, and followed each along the line through the minima, with closed shells kept unpolarised. Lower electronic states were searched for at both minima's structures, and not at the other points. The points take a looser SCF tolerance than the default, which moved a test's energy by under 0.2 meV. Where the carrier leaves its orbital on the defect, the difference of the two curves is extended as a straight line. Levels have Kumagai and Oba's correction (Phys. Rev. B 89, 195205), and count from that method's own band edges. The ions beyond the cell are added, as a second vibration that a point charge displaces, to the relaxation energies, Huang–Rhys factors, light, barriers and cross-sections. Cross-sections follow Alkauskas, Yan and Van de Walle (Phys. Rev. B 90, 075202), on each method's anharmonic curves. All take HSE06's electron–phonon coupling with the bands within 26 meV of the edge, uncorrected for the cell's charge, and a point charge's Sommerfeld factor at HSE06's harmonic mean mass. That analysis is by our own code. There is no spin–orbit coupling, dispersion term, vibrational entropy or narrowing of the gap by vibrations.", "lab_check": {"result": "This kind missed most of the marks that were set before it was compared with measurements. Only its levels passed. The figures are HSE06's, mostly for Si, Ge and GaN, and no gate oxide or silicon nitride was checked.", "levels": "Passed in HSE06 and DD-r²SCAN, and missed in the other two. 55 of 57 were found, and missed by 0.13 eV on average (10% of the gap), and by up to 0.67. DD-r²SCAN's missed by 0.13, HISS's by 0.18 and r²SCAN's by 0.28. Differences within a host missed by 0.14 eV, which is 90% of their mean size, though those over 0.2 eV had the right sign in 93% of pairs. The only three in oxides (Ga₂O₃ and ZnO) were all about 0.4 eV too shallow (34 to 71% of their depth). HSE06's gaps of GaN and AlN are 8% too narrow, and the other hybrids' 5 to 16% too wide. Oxides' gaps may be further off.", "relaxation_energies": "Missed. 20 were too large by 0.17 eV on average (53% of the measured mean), as an offset and not a factor, and the other hybrids' were larger still. In GaN about 0.07 eV of that comes from how the measured ones are defined. Changes within a host were good to 28%, and those over 0.1 eV had the right sign in 96% of pairs. Ten phonon energies were 37% too low, largely as they leave out the ions beyond the cell.", "light": "Missed. All 16 energies were too low, by 0.45 eV on average (17%; DD-r²SCAN's missed by 12% and HISS's by 11%) and by up to 1.3 in ZnO, though changes over 0.2 eV within a host all had the right sign. Ten widths in GaN were within 11% on average, but their order was unreliable.", "cross_sections": "Missed badly. 30 of 44 got a value. The 16 that release under three times their relaxation energy were off by a median factor of 10, and by up to 10⁵. The other 14 were off by a median factor of about 6,000, and by up to 10¹⁰ or more, nearly all too low, as were all 7 at attractive centres.", "barriers": "Missed. The cross-sections' own had a value for only 11, which missed by 0.02 eV on average, or as much as their size. Of the 16 classical barriers on the curves, 8 were under 0.1 eV, and the rest were 0.12 to 2.3 eV. So a high barrier or a small cross-section here doesn't show that the real capture is slow."}, "known_error": "A random sample, of 69 levels of 25 defects, was repeated in HSE06 in a cell about twice as large, at one k-point. In gaps over 2 eV the levels moved by 0.3% of the gap on average, the relaxation energies by 1.5% of their mean and the barriers by 5% of theirs. In narrower gaps those were 1.3%, 7% and 27%, the last mostly in a few cases. Cross-sections typically moved under twofold, but at worst by over 10⁵ (in Ge). By the later, fuller set of those repeats, about one in nine distances between the minima, and one in seven Huang–Rhys factors, moved by 10% or more. Searching 26 crossings in all coordinates changed their barriers by about 20% of their mean, and lowered 5 by over 0.1 eV. In a small cell, VASP's HSE06 repeated 172 sums of the two relaxation energies to 0.3% of their mean in the wider gaps, and to 0.5% in the narrower. In one more it ended in another electronic state, and was 55% higher. A barrier that rests on an extended curve is rough. Searching 47 defects again, with three times the random moves, found a state that was over 0.1 eV lower at 5 of their 154 stable charges (3%), all in oxides.", "definitions": "Q is the mass-weighted distance along the straight line from the higher charge's minimum (x = 0) to the lower's (x = 1). A charge's relaxation energy is its energy at the other's structure above its own minimum. Its phonon energy is from the cell's curvature along Q about that minimum, and its Huang–Rhys factor counts the phonons in its relaxation. A barrier on the curves is the least classical energy at which the two states meet, with the carrier at its band's edge. Tunnelling or a crossing off the line can make a real activation energy far lower, and a repulsive centre's field adds to it. Marcus's is (released − λ)²/4λ, for the mean relaxation energy λ, where the two are within twofold. A capture is inverted if it releases more than the final charge's relaxation energy. Light's energies are vertical ones, between the level and that band's edge. They're given where they lie in the gap and both charges keep the carrier on the defect, and don't show that it glows. A width is at half height, for a Gaussian. It takes one vibration along the line for all those in the cell, and so is narrower than they would give wherever soft and stiff ones both take part. A cross-section is for direct capture by many phonons alone, into one final structure, and is the coefficient over √(3kT/m), with the density-of-states mass. It leaves out capture through excited or hydrogen-like states, other vibrations, Auger capture and light, so a real one can be far larger. The carrier is taken to be in its band, though many oxides trap holes by themselves. A host's atom between the sites, with an empty site beside it, has sometimes just swung aside by about 1 Å, with its bonds whole. A small v is a vacancy.", "notes_with_values_in_HSE06_unless_they_name_another_method": ["In this host HSE06 traps a hole with no defect, about 0.13 eV from its band's edge. So a defect binds one only by as much as its level is deeper than that.", "Some of these results are doubtful; see the notes after them."], "band_gap_eV": {"HSE06": 5.66, "DD-r²SCAN": 6.82, "HISS": 6.42, "r²SCAN": 4.67}, "level_above_valence_band_eV": {"HSE06": 3.48, "DD-r²SCAN": 4.48, "HISS": 4.1, "r²SCAN": 2.68}, "distance_between_the_minima_u½Å": {"HSE06": 4.78, "DD-r²SCAN": 4.85, "HISS": 4.63, "r²SCAN": 4.8}, "longest_move_of_an_atom_Å": {"HSE06": 0.5, "DD-r²SCAN": 0.5, "HISS": 0.51, "r²SCAN": 0.5}, "part_of_each_relaxation_energy_from_ions_beyond_the_cell_eV": 0.29, "states": [{"charge": -1, "net_spin_μB": 1, "structure_in_HSE06": "One Cu lies 0.56 Å from a 6-fold site of Y, with 4 O at 1.96 to 2.13 Å.", "relaxation_energy_eV": {"HSE06": 1.59, "DD-r²SCAN": 1.69, "HISS": 1.68, "r²SCAN": 1.44}, "phonon_energy_meV": {"HSE06": 26, "DD-r²SCAN": 26, "HISS": 28, "r²SCAN": 24}, "Huang_Rhys_factor": {"HSE06": 54.0, "DD-r²SCAN": 57.0, "HISS": 54.0, "r²SCAN": 51.0}}, {"charge": -2, "net_spin_μB": 0, "structure_in_HSE06": "One Cu lies between the sites, with 2 O at 1.91 to 1.93 Å. A 6-fold site of Y is empty, 1.01 Å from the Cu.", "relaxation_energy_eV": {"HSE06": 1.59, "DD-r²SCAN": 1.65, "HISS": 1.7, "r²SCAN": 1.47}, "phonon_energy_meV": {"HSE06": 23, "DD-r²SCAN": 23, "HISS": 24, "r²SCAN": 22}, "Huang_Rhys_factor": {"HSE06": 61.0, "DD-r²SCAN": 63.0, "HISS": 63.0, "r²SCAN": 57.0}}], "electron_capture": {"reaction": "Cu_Y(-1) + e⁻ → Cu_Y(-2)", "centre": "repulsive", "energy_released_eV": {"HSE06": 2.17, "DD-r²SCAN": 2.34, "HISS": 2.32, "r²SCAN": 1.99}, "barrier_on_the_curves_eV": {"HSE06": 0.09, "HISS": 0.09, "r²SCAN": 0.08}, "Marcus's_barrier_eV": {"HSE06": 0.05, "DD-r²SCAN": 0.07, "HISS": 0.06, "r²SCAN": 0.05}, "emitted_light_eV": {"HSE06": 0.59, "DD-r²SCAN": 0.69, "HISS": 0.62, "r²SCAN": 0.52}, "its_width_at_0_K_eV": {"DD-r²SCAN": 0.5}, "absorbed_light_that_frees_the_carrier_eV": {"HSE06": 3.77, "DD-r²SCAN": 4.03, "HISS": 4.01, "r²SCAN": 3.42}, "doubts_on_the_cross_section": "With the coupling at Cu_Y(-1) instead, HSE06 gives 3.2e-18 cm².", "direct_multiphonon_cross_section_at_300_K_cm²": {"HSE06": 4e-17, "DD-r²SCAN": 1.8e-17, "HISS": 3.4e-17, "r²SCAN": 5.2e-17}, "its_range_among_the_hybrids_in_decades": 0.3, "in_HSE06": {"coupling_eV_per_u½Å": 0.023, "coupling_taken_at": "Cu_Y(-2)", "Sommerfeld_factor_at_300_K": 0.015, "coefficient_at_300_K_cm³_per_s": 6.5e-10, "cross_section_cm²": {"150 K": 6.4e-18, "450 K": 1.1e-16}, "its_activation_energy_near_300_K_eV": 0.07}}, "hole_capture": {"reaction": "Cu_Y(-2) + h⁺ → Cu_Y(-1)", "centre": "attractive", "energy_released_eV": {"HSE06": 3.48, "DD-r²SCAN": 4.48, "HISS": 4.1, "r²SCAN": 2.68}, "barrier_rests_on_an_extended_curve_in": "HISS and r²SCAN", "Marcus's_barrier_eV": {"HSE06": 0.56, "DD-r²SCAN": 1.18, "HISS": 0.86, "r²SCAN": 0.26}, "emitted_light_eV": {"HSE06": 1.89, "DD-r²SCAN": 2.79, "HISS": 2.41, "r²SCAN": 1.25}, "its_width_at_0_K_eV": {"HSE06": 0.49, "DD-r²SCAN": 0.51, "HISS": 0.51, "r²SCAN": 0.46}, "absorbed_light_that_frees_the_carrier_eV": {"HSE06": 5.07, "DD-r²SCAN": 6.13, "HISS": 5.8, "r²SCAN": 4.15}, "doubts_on_the_cross_section": "With the coupling at Cu_Y(-2) instead, HSE06 gives 4.1e-23 cm². An attractive centre often captures much faster through its hydrogen-like states.", "direct_multiphonon_cross_section_at_300_K_cm²": {"HSE06": 7.8e-21, "DD-r²SCAN": "under 1e-24", "HISS": "under 1e-24", "r²SCAN": 9.7e-17}, "in_HSE06": {"coupling_eV_per_u½Å": 0.033, "coupling_taken_at": "Cu_Y(-1)", "Sommerfeld_factor_at_300_K": 40.0, "coefficient_at_300_K_cm³_per_s": 5.4e-14, "cross_section_cm²": {"150 K": 2.7e-22, "450 K": 1.7e-19}, "its_activation_energy_near_300_K_eV": 0.18}}, "agreement_between_methods": {"the_level_lies": {"in the gap's upper half": "HSE06, DD-r²SCAN, HISS and r²SCAN"}, "the_lower_barrier_on_the_curves_is": {"the electron's": "HSE06, DD-r²SCAN, HISS and r²SCAN"}, "the_electron's_capture_is": {"inverted": "HSE06, DD-r²SCAN, HISS and r²SCAN"}, "the_hole's_capture_is": {"inverted": "HSE06, DD-r²SCAN, HISS and r²SCAN"}, "range_of_λ_among_the_hybrids_as_percent_of_its_mean": 6}, "atoms_in_HSE06": {"orbital_that_takes_the_carrier": "By Löwdin's projections at x = 0.4 and one k-point, which can make like atoms differ, it has 69% on Cu1 (mostly d), 8% on O4 (mostly p) and 7% on O3 (mostly p), and 0% on the half of the atoms that is furthest from the defect.", "bonds_and_near_distances_that_change_most_Å_from_-1_to_-2": ["O4–Cu1 2.125 → 2.693", "O3–Cu1 2.066 → 2.523", "Y3–O3 2.368 → 2.174", "Y1–O3 2.362 → 2.231", "O2–Cu1 2.056 → 1.927", "Y2–O4 2.340 → 2.214"], "columns": "atom | place at x = 0, in Å from the defect's middle | move to x = 1, in Å | moments at x = 0 and 1, in μB | Bader charges likewise", "nearest_atoms": ["Cu1 | 0.00 0.00 0.00 | 0.15 -0.39 -0.19 | 0.74 0.00 | 1.21 0.61", "O1 | 1.38 -0.57 1.27 | -0.02 -0.03 0.01 | 0.06 0.00 | -1.41 -1.41", "O2 | -1.06 -0.88 -1.52 | -0.04 -0.05 -0.02 | 0.04 0.00 | -1.43 -1.42", "O3 | 1.23 1.33 -0.99 | 0.19 0.25 -0.13 | 0.06 0.00 | -1.42 -1.44", "O4 | -1.39 -0.97 1.28 | -0.33 -0.24 0.28 | 0.07 0.00 | -1.43 -1.47", "Y1 | 0.01 2.71 -2.47 | 0.04 0.03 0.01 | 0.00 0.00 | 2.23 2.23", "Y2 | -2.53 0.50 2.71 | -0.03 -0.03 0.03 | 0.00 0.00 | 2.24 2.23", "Y3 | 2.65 3.06 -0.21 | 0.04 0.05 -0.02 | 0.00 0.00 | 2.23 2.22"]}, "curves_in_HSE06": {"columns": "x | Q in u½Å | the cell's energy in eV above its own minimum, of Cu_Y(-1) | of Cu_Y(-2). Brackets mark a point that the curve leaves out, as one charge's electrons are changing their state there or before it, and a dash one that wasn't obtained.", "points": ["-0.96 | -4.59 | 2.633 | 5.340", "-0.75 | -3.57 | 1.439 | 4.007", "-0.53 | -2.51 | 0.641 | 2.966", "-0.30 | -1.42 | 0.182 | 2.134", "0.00 | 0.00 | 0.000 | 1.294", "0.20 | 0.96 | 0.066 | 0.843", "0.40 | 1.91 | 0.245 | 0.482", "0.60 | 2.87 | 0.518 | 0.218", "0.80 | 3.82 | 0.872 | 0.055", "1.00 | 4.78 | 1.302 | 0.000", "1.32 | 6.30 | 2.134 | 0.146", "1.65 | 7.86 | 3.149 | 0.608", "1.97 | 9.42 | (4.275) | 1.407", "2.31 | 11.04 | – | 2.603"]}, "host_crystal": {"primitive_cell_Å": ["5.3045 5.3045 5.3045", "5.3045 -5.3045 -5.3045", "-5.3045 5.3045 -5.3045"], "supercell_matrix": [[-1, 1, 0], [0, -1, 1], [1, 2, 1]], "nearest_image_Å": 15, "means_over_directions_in_r²SCAN": {"optical_permittivity": 3.75, "static_permittivity": 12.8, "mean_longitudinal_optical_phonon_meV": 74}, "masses_of_one_band_and_valley_in_HSE06": {"electron": {"density_of_states": 0.52, "harmonic_mean": 0.52}, "hole": {"density_of_states": 2.9, "harmonic_mean": 2.5}}}, "notes_on_the_results": {"notes_with_values_in_HSE06_unless_they_name_another_method": ["In Cu_Y(-2), Cu has left its site."]}, "run_times": ["HSE06 relaxation and search for lower electronic states in our DFT code, 3 runs (160 atoms): 32 to 40 s each on one H100.", "HSE06 in our DFT code: both charges' relaxations, the points of both curves, and the searches for lower electronic states (160 atoms): 253 s on one H100.", "HSE06 relaxation of the perfect supercell, and band edges in the primitive cell, in our DFT code (160 atoms): 20 s on one H200.", "HSE06 electron–phonon couplings with the band edges in our DFT code (160 atoms): 314 s on one H100.", "DD-r²SCAN in our DFT code: both charges' relaxations, the points of both curves, and the searches for lower electronic states (160 atoms): 389 s on one H100.", "DD-r²SCAN relaxation of the perfect supercell, and band edges in the primitive cell, in our DFT code (160 atoms): 20 s on one H200.", "HISS in our DFT code: both charges' relaxations, the points of both curves, and the searches for lower electronic states (160 atoms): 332 s on one H100.", "HISS relaxation of the perfect supercell, and band edges in the primitive cell, in our DFT code (160 atoms): 37 s on one H200.", "r²SCAN in our DFT code: both charges' relaxations, the points of both curves, and the searches for lower electronic states (160 atoms): 1,208 s on 32 vCPUs (AMD EPYC 9755).", "r²SCAN relaxation of the perfect supercell, and band edges in the primitive cell, in our DFT code (160 atoms): 18 s on 32 vCPUs (AMD EPYC)."]}